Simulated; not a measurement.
{"formula": "Sc3HfZr2", "space_group": "Pmmn", "property": "electric field gradients and quadrupole couplings", "method": {"name": "r²SCAN", "program": "dft", "known_error": "In our tests on 74 crystals, 83 quadrupole couplings of various elements lay typically 10% from the measured ones, and within 25% four times in five, though small ones can be far off."}, "notes": ["The gradients are for atoms at rest. Vzz is the tensor's principal value of largest size. A coupling is the size of eQVzz/h, for the isotope's tabulated quadrupole moment Q (Stone, IAEA, INDC(NDS)-0833, 2021). A site's number counts its element's sites in the structure's order.", "Spin–orbit coupling is left out, which can move the gradients at and beside Hf. In our tests it moved some heavy elements' by next to nothing, and Bi's in Bi₂Se₃ by over half."], "caution": "Some of these results are doubtful; see the notes after them.", "structure": {"origin_choice": 2, "cell": {"a": 4.496, "b": 9.736, "c": 6.532}, "sites": [["Sc", "2a", 0.25, 0.25, 0.1338], ["Sc", "4e", 0.25, 0.5846, 0.1366], ["Hf", "2a", 0.25, 0.25, 0.6129], ["Zr", "4e", 0.25, 0.5834, 0.6127]], "relaxed_in": "r²SCAN", "starting_structure": "a calculated one from the Alexandria database"}, "values": {"sites": {"Sc1": {"Vzz_1e21_V_per_m2": -1.95, "asymmetry": 0.58, "Vzz_axis": "along c (towards a neighbouring Hf)", "isotope": "45Sc", "quadrupole_coupling_size_MHz": 10.4, "highest_NQR_line_MHz": 2.14}, "Sc2": {"Vzz_1e21_V_per_m2": 1.54, "asymmetry": 0.64, "Vzz_axis": "towards a neighbouring Sc", "isotope": "45Sc", "quadrupole_coupling_size_MHz": 8.19, "highest_NQR_line_MHz": 1.68}, "Hf": {"Vzz_1e21_V_per_m2": -8.06, "asymmetry": 0.57, "isotope": "177Hf", "quadrupole_coupling_size_MHz": 657, "highest_NQR_line_MHz": 136}, "Zr": {"Vzz_1e21_V_per_m2": -3.73, "asymmetry": 0.66, "isotope": "91Zr", "quadrupole_coupling_size_MHz": 15.9, "highest_NQR_line_MHz": 4.44}}}, "ground_state": {"method": "r²SCAN", "program": "dft", "energy_above_hull_meV_per_atom": 82, "magnetic_order": "none"}, "notes_on_the_results": {"notes": ["At Hf and Zr, a coarser mesh of k-points may change the gradient by up to a quarter, or by 0.04 × 10²¹ V/m² where it is small."]}, "run_times": {"this_property": ["r²SCAN single point with electric field gradients, 2 runs (12 atoms): 14 s (320 k-points) and 19 s (660 k-points) on 16 vCPUs (AMD EPYC)."]}}